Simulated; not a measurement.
{"formula": "Ba2SrTi2O7", "space_group": "I4/mmm", "property": "elastic stiffness", "method": {"name": "r²SCAN, from the stresses under small strains with the atoms relaxed, at 0 K", "program": "dft", "known_error": "In our tests of r²SCAN on semiconductors and insulators without moments, the bulk modulus was typically 6% from the measured one (167 crystals), and the shear modulus 4%, mostly too high (57)."}, "notes": ["The remaining notes are on the crystal's structure and ground state.", "The gap in r²SCAN is typically 20 to 30% too narrow, by our tests."], "caution": "Some of these results are doubtful; see the notes after them.", "structure": {"cell": {"a": 3.965, "c": 21.178}, "sites": [["Ba", "4e", 0, 0, 0.1826], ["Sr", "2a", 0, 0, 0], ["Ti", "4e", 0, 0, 0.4075], ["O", "2b", 0, 0, 0.5], ["O", "4e", 0, 0, 0.3149], ["O", "8g", 0, 0.5, 0.0908]], "relaxed_in": "r²SCAN", "starting_structure": "a calculated one, made by putting other elements into a structure from the Materials Project or the Crystallography Open Database and relaxing it with the learned potential PET-OMat"}, "values": {"bulk_modulus_GPa": null, "shear_modulus_GPa": null, "young_modulus_GPa": null, "poisson_ratio": null, "elastically_stable": null, "elastic_constants_GPa": null, "density_g_per_cm3": 5.69}, "ground_state": {"method": "r²SCAN", "program": "dft", "energy_above_hull_meV_per_atom": 10, "magnetic_order": "none"}, "notes_on_the_results": {"notes": ["Two cells with opposite strains lie on average 0.06 meV per atom lower than they would if their stress were linear in the strain, so the stresses give no reliable elastic constants. That happens where the structure is a shallow saddle at 0 K, so that a small strain of either sign tips its atoms off their places.", "A linear fit to the stresses all the same gives, in GPa, C₁₁ = 255, C₁₂ = 85.1, C₁₃ = 75.2, C₃₃ = 207, C₄₄ = 43.9, C₆₆ = 104 (atoms relaxed under strains of about 1%, x along a and y in the plane of a and b). Hill's mean of those gives a bulk modulus of 131 GPa and a shear modulus of 66.2 GPa. These numbers may be far off, and don't count as results."]}, "run_times": {"this_property": ["r²SCAN relaxation in a fixed cell for the elastic constants, 5 runs (12 atoms, 100 k-points): from 11 s (3 steps) to 21 s (8 steps) on 4 vCPUs, summing to 84 s."]}}